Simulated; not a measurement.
{"formula": "Bi2MnTe4", "space_group": "R-3m", "property": "the electronic and static permittivities, Born charges and optical vibrations at Γ", "method": {"name": "the dielectric response, starting from the crystal as relaxed in r²SCANh", "program": "our DFT code", "as_run": ["A magnet's response isn't set up here in r²SCANh, so the crystal was relaxed again in r²SCAN+rVV10. Its cell is then 3.4% smaller, and its gap on the k-mesh is 0.96 eV."], "in_general": "Perturbation theory gives the electronic permittivity and, except in most magnets, the Born charges. Where it can't take the ground state's functional, another stands in. Harmonic vibrations give the ions' part. Against measurements, r²SCAN's electronic permittivity was typically 5% off (HSE06's 2%), at worst 31% high or 66% low, and the top frequency 3%. Across 120 crystals, r²SCAN's static permittivity was typically 4% off below 20, and 21% above. Our DFT code gives the electrons' response and force constants. A repeat uses VASP. Our own scripts take slopes where runs give only forces or Berry phases, impose symmetry and sum rules, find the modes, and apply Gonze and Lee's formulas."}, "caution": "Some of these results are doubtful; see the notes after them.", "structure": {"cell": {"a": 4.336, "c": 42.679}, "sites": [["Bi", "6c", 0, 0, 0.4201], ["Mn", "3a", 0, 0, 0], ["Te", "6c", 0, 0, 0.1269], ["Te", "6c", 0, 0, 0.2966]], "relaxed_in": "r²SCANh", "starting_structure": "a measured one from the Crystallography Open Database"}, "values": {"electronic_permittivity": null, "static_permittivity": null, "refractive_index": null, "birefringence": null, "lowest_optical_vibration_at_Γ_in_cm⁻¹": null, "highest_vibration_at_Γ_without_the_longitudinal_shift_in_cm⁻¹": null, "highest_vibration_at_Γ_with_the_longitudinal_shift_in_cm⁻¹": null}, "notes_on_the_results": {"notes": ["A magnet's response isn't set up here in r²SCANh, so the crystal was relaxed again in r²SCAN+rVV10. Its cell is then 3.4% smaller, and its gap on the k-mesh is 0.96 eV.", "This tool's values are printed only as calculated, and are too unsure to count as results. The response to a field didn't converge with the k-points of our usual mesh, and a run on a finer one gave no result. Our DFT code puts the error of ε∞ at 2.2.", "Our DFT code calculated the vibrations at Γ and the Born charges in r²SCAN+rVV10, from the forces and the Berry phases with atoms moved, for the relaxed crystal, in its magnetic order. Perturbation theory here doesn't take that functional with spin, so the electronic permittivity is PBEsol+U's, on the same structure. HSE06 gave no electronic permittivity. The response to a field didn't converge with the k-points of our usual mesh, and no finer one was run. So PBEsol stood in, with a U of 3.9 eV on Mn. In our tests PBEsol+U's value was 8 to 34% above HSE06's in seven magnets, so it doesn't compare well with another crystal's in HSE06.", "Electronic permittivity ε∞, with the ions held: 23.01 in the plane of a and b and 18.50 along c, with a mean of 21.51. Well below the gap and above the vibrations, the mean gives a refractive index of 4.637, and the birefringence is 0.495, with the lower index for a field along c.", "Born charges in e, as means over directions: Bi +5.08 (principal values +2.78, +6.23 and +6.23), Mn +3.55 (principal values +2.97, +3.84 and +3.84), Te1 −2.76 (principal values −3.67, −3.67 and −0.93), Te2 −4.10 (principal values −4.48, −4.48 and −3.33).", "Static permittivity, with the ions free and the cell held: 66.4 in the plane of a and b and 24.7 along c, with a mean of 52.5. Of the 31.0 that the ions add to the mean, 16.2 comes from the vibration at 55 cm⁻¹ (kinetic energy 55% Te and 36% Bi) and 11.5 from that at 94 cm⁻¹ (60% Te, 24% Mn and 16% Bi). The polar vibrations' mean frequency, weighted by what each adds and taken over inverse squares, is 67 cm⁻¹.", "Optical vibrations at Γ, without the longitudinal shift, in cm⁻¹: 29 (×2), 47, 55* (×2), 71 (×2), 86*, 94* (×2), 109 (×2), 121, 128* (×2), 137*, 153, 157*. Those marked * are infrared-active. The lowest one's kinetic energy is 66% Bi and 34% Te, and the highest one's 50% Mn, 27% Te and 23% Bi. With the field that a long polar wave brings, the highest frequency in any direction is 160 cm⁻¹, and that vibration's kinetic energy is 76% Mn and 18% Te.", "For comparison, the crystal was relaxed again and calculated wholly in PBEsol, with a U of 3.9 eV on Mn, without dispersion forces. Its volume there is 2.6% smaller. That gives a mean electronic permittivity of 25.19 and a static one of 58.1, with the lowest vibration at 31 cm⁻¹."], "on_the_method": {"caveats": ["This tool's values are printed only as calculated, and are too unsure to count as results.", "Our DFT code calculated the vibrations at Γ and the Born charges in r²SCAN+rVV10, from the forces and the Berry phases with atoms moved, for the relaxed crystal, in its magnetic order. Perturbation theory here doesn't take that functional with spin, so the electronic permittivity is PBEsol+U's, on the same structure. HSE06 gave no electronic permittivity. The response to a field didn't converge with the k-points of our usual mesh, and no finer one was run. So PBEsol stood in, with a U of 3.9 eV on Mn. In our tests PBEsol+U's value was 8 to 34% above HSE06's in seven magnets, so it doesn't compare well with another crystal's in HSE06."]}}, "run_times": {"this_calculation": ["Our DFT code, r²SCAN+rVV10 single point (14 atoms, 49 k-points, spin-polarised): 37 s on 4 vCPUs (AMD EPYC).", "Our DFT code, r²SCAN+rVV10 single point (14 atoms, 200 k-points, spin-polarised): 35 s on 16 vCPUs (AMD EPYC).", "Our DFT code, r²SCAN+rVV10 relaxation, 3 runs (14 atoms, spin-polarised): from 34 s (100 k-points, 2 steps) to 3.1 min (49 k-points, 11 steps) on 16 vCPUs, summing to 4.2 min.", "Our DFT code, r²SCAN+rVV10 single point with band energies, 3 runs (14 atoms, 100 k-points, spin-polarised): from 33 s (bands at 32 k-points) to 64 s (bands at 58 k-points) on 16 vCPUs, summing to 2.3 min.", "Our DFT code, r²SCAN+rVV10 finite-difference Γ-point phonons with their ground state (14 atoms, 49 k-points, spin-polarised): 18 min on 16 vCPUs (Intel Xeon).", "Our DFT code, r²SCAN+rVV10 single point with Berry-phase polarisation, 8 runs (14 atoms, 9×9×9 k-mesh, spin-polarised): 6.5 to 27 min each on 32 vCPUs, summing to 1.8 h.", "Our DFT code, HSE06 single point (14 atoms, 25 k-points, spin-polarised): 2.7 min on 16 vCPUs (AMD EPYC).", "Our DFT code, HSE06 DFPT permittivity and Born charges with their ground state (14 atoms, 25 k-points, spin-polarised): 46 min on 32 vCPUs (AMD EPYC).", "Our DFT code, PBEsol+U single point, 2 runs (14 atoms, spin-polarised): 15 s (100 k-points) and 26 s (49 k-points) on 4 vCPUs.", "Our DFT code, PBEsol+U single point (14 atoms, 200 k-points, spin-polarised): 22 s on 16 vCPUs (Intel Xeon).", "Our DFT code, PBEsol+U single point with band energies, 4 runs (14 atoms, 100 k-points, spin-polarised): from 16 s (bands at 27 k-points) to 41 s (bands at 58 k-points) on 16 vCPUs, summing to 1.9 min.", "Our DFT code, PBEsol+U single point with band energies (14 atoms, 100 k-points, bands at 6 k-points, spin-polarised): 17 s on 4 vCPUs (AMD EPYC).", "Our DFT code, PBEsol+U DFPT permittivity and Born charges with their ground state, 2 runs (14 atoms, spin-polarised): 25 min (100 k-points, 576-point k-mesh for the field's response in a reduced basis) and 33 min (392 k-points) on 32 vCPUs (Intel Xeon).", "Our DFT code, PBEsol+U relaxation, 2 runs (14 atoms, spin-polarised): 20 s (100 k-points, 3 steps) and 39 s (49 k-points, 9 steps) on 16 vCPUs (AMD EPYC).", "Our DFT code, PBEsol+U DFPT Γ-point phonons, permittivity and Born charges with their ground state (14 atoms, 100 k-points, spin-polarised): 54 min on 32 vCPUs (Intel Xeon).", "Together these used 150 vCPU-hours."]}}